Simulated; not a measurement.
{"formula": "Sr2CuF6", "space_group": "I4/mmm", "property": "electric field gradients and quadrupole couplings", "method": {"name": "r²SCAN+U (U = 3 eV on Cu)", "program": "dft", "known_error": "In our tests on 74 crystals, none a known magnet or with a U, 83 quadrupole couplings lay typically 10% from the measured ones, but small ones can be far off, and in four salts with nearly degenerate d orbitals Fe's Mössbauer splittings were mostly 1.6 to 3 times too large."}, "notes": ["The gradients are for atoms at rest. Vzz is the tensor's principal value of largest size. A coupling is the size of eQVzz/h, for the isotope's tabulated quadrupole moment Q (Stone, IAEA, INDC(NDS)-0833, 2021). A site's number counts its element's sites in the structure's order.", "The gradients are those of the magnetic state, whose order, uneven filling of the orbitals or slight distortion can give a site a gradient or an asymmetry that the structure's symmetry forbids. Where it makes a site's atoms differ, the largest is given. An NQR line leaves out the hyperfine field of that order, which would split it.", "The remaining notes are on the crystal's structure and ground state.", "In our tests on five chlorides and bromides, the gap in r²SCAN with a U was up to 1.5 eV too narrow. We have tested no fluoride, whose gap may be several eV too narrow.", "r²SCAN+U can choose the wrong magnetic order, or give one to a crystal that really has none."], "caution": "The crystal's structure or ground state is in some doubt; see the notes after the results.", "values": {"sites": {"Sr": {"Vzz_1e21_V_per_m2": 2.27, "asymmetry": 0.0, "isotope": "87Sr", "quadrupole_coupling_size_MHz": 16.8, "highest_NQR_line_MHz": 2.8}, "Cu": {"Vzz_1e21_V_per_m2": 26.1, "asymmetry": 0.0, "Vzz_axis": "along c (towards a neighbouring F)", "isotope": "63Cu", "quadrupole_coupling_size_MHz": 139, "highest_NQR_line_MHz": 69.4}, "F1": {"Vzz_1e21_V_per_m2": 5.91, "asymmetry": 0.06}, "F2": {"Vzz_1e21_V_per_m2": 0.57, "asymmetry": 0.0}, "F3": {"Vzz_1e21_V_per_m2": 6.67, "asymmetry": 0.0}}}, "structure": {"cell": {"a": 4.067, "c": 14.589}, "sites": [["Sr", "4e", 0, 0, 0.3449], ["Cu", "2a", 0, 0, 0], ["F", "4c", 0, 0.5, 0], ["F", "4d", 0, 0.5, 0.25], ["F", "4e", 0, 0, 0.1272]], "relaxed_in": "r²SCAN+U (U = 3 eV on Cu)", "starting_structure": "a calculated one from the Open Quantum Materials Database"}, "ground_state": {"method": "r²SCAN+U", "program": "dft", "energy_above_hull_meV_per_atom": 74, "magnetic_order": "antiferromagnetic"}, "notes_on_the_results": {"notes": ["By Löwdin's projections, Cu's d orbitals hold 9.17 electrons, and dxy + dx²−y² − (dxz + dyz)/2 − dz² is +0.78, with z along the axis of Vzz. These counts move charge from anions to cations, so they compare only between sites with like neighbours, and to about 0.03 electron. A positive imbalance makes Vzz more positive, but uneven p orbitals, which aren't counted, often outweigh it.", "The remaining notes are on the crystal's structure and ground state.", "Another structure of this formula, a measured one (COD 1534087) in space group Cmce, lies 71 meV per atom below the crystal.", "The electrons with a U may settle in several states, and this is the lowest that a search found in this cell."]}, "run_times": {"this_property": ["r²SCAN+U single point with electric field gradients (18 atoms, 200 k-points, spin-polarised): 24 s on 16 vCPUs (Intel Xeon).", "r²SCAN+U single point (18 atoms, 200 k-points, spin-polarised): 31 s on 16 vCPUs (AMD EPYC).", "Together these used 15 vCPU-minutes."]}}